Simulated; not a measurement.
{"material": "Cu(001) on YF₃(001) (β-YF₃ structure)", "family": "metal films on oxides and halides", "design": {"metal": "Cu(001)", "substrate": "YF3(001)"}, "interface": "Cu(001) on YF₃(001) (β-YF₃ structure)", "metal_structure": "fcc", "model": "A clean film on a clean face, at 0 K. It is strained to a common cell with at least six of its atoms to a layer, and never to a smaller one or a multiple of that, even where the two lattices match, so it usually meets the face at many different sites. The work of adhesion is the work to part them, or twice the metal's surface energy if that is less. The contact angle follows from it by the Young–Dupré equation.", "method": "r²SCAN+rVV10 with PAW at 450 eV, in the DFT code. The learned potential PET-MAD searched for the face's reconstruction and the film's placing, and DFT relaxed the lowest that it found, with the ceramic's lower half held and the film's outer layers rigid. There is no dipole correction. Each material's crystal and surface energy, and an insulator's band edges, were calculated once beforehand, and aren't among this design's timed runs.", "check_against_measurements": {"summary": "The work of adhesion was compared with published wetting, mostly read at second hand (Harding 1970, Ogino 1973, Li 1992, Gladkikh 2015, and others). Nearly all is of liquid drops, whose works were divided by 0.78, the median ratio of the liquids' measured tensions to the calculated surface energies. On 46 pairs, changes were 0.73 J/m² off, against 0.84 for predicting none, but changes of substrate alone were no better than predicting none, and Fe, Co and Ni on silica came out about 1 J/m² too low. So the least change is supported only for a change of metal. A single contact angle, fitted to all pairs, does better, at 0.60. Pairs that reacted in the laboratory were left out, though some are allowed here, such as Ti on MgO. The angle was not scored, and the height and the barrier are unchecked. Three pairs that were found later, on Y₂O₃ and BaTiO₃, were missed by 0.4 to 0.6 J/m², and leave those figures nearly as they are. Only 16 of the listed crystals were compared, so the rest are unchecked, as are films of Sb, Bi and compounds.", "properties": {"work of adhesion": {"bar": "missed, with an error in a change of 0.73 J/m² where at most 0.45 was allowed, and 73% of signs right where 80% were needed", "least_change_taken_as_resolved": "0.8 J/m²"}}, "failed": {"a work of adhesion's change between two substrates": "an error in a change of 0.68 J/m², against a bar of 0.45 and 0.60 for predicting no change"}}, "known_limit": "The work to part is the strained film's, while the metal's surface energy is the unstrained one. The contact angle, the cap on the work of adhesion and any interface energy therefore mix the two, and may be biased where the strain changes the film's area by over 5%, as it does in this cell. The size of that bias wasn't calculated.", "work_of_adhesion_J_per_m2": 0.66, "work_to_part_J_per_m2": 0.66, "work_to_part_before_sides_relax_J_per_m2": 0.88, "work_to_part_by_PET_MAD_J_per_m2": 0.53, "given_back_as_sides_relax_J_per_m2": {"film": 0.06, "ceramic": 0.17}, "contact_angle_degrees": 132, "metal_surface_energy_J_per_m2": 2.02, "ceramic_surface_energy_mean_of_both_faces_J_per_m2": 1.05, "first_layer_above_highest_ceramic_atom_angstrom": 2.05, "first_layer_to_nearest_ceramic_atom": {"Cu–F": {"least_angstrom": 2.17, "mean_angstrom": 2.73, "film_atoms": 13, "film_atoms_near_the_least": 6, "near_means_within_angstrom": 0.35}, "Cu–Y": {"least_angstrom": 2.81, "mean_angstrom": 3.4, "film_atoms": 13, "film_atoms_near_the_least": 4, "near_means_within_angstrom": 0.35}}, "in_the_top_angstrom_of_a_cell_of_the_bare_face": "3 F and 1 Y", "area_angstrom2": 87.0, "film_principal_strains": [0.0653, -0.0086], "angle_as_laid_between_film_shortest_in_plane_bond_and_face_shortest_repeat_degrees": 12.1, "k_mesh": [3, 3, 1], "electron_barrier_with_HSE06_edges_eV": 4.09, "ceramic_HSE06_gap_on_its_mesh_eV": 10.32, "barrier_range_over_the_middle_atoms_eV": 1.02, "barrier_definition": "The bulk's HSE06 conduction edge, lined up on the electrostatic potential at the slab's middle atoms, less the slab's r²SCAN+rVV10 Fermi level. The range is the span of those atoms' line-ups. That span is between single sites of a thin, relaxed slab, and isn't the mean's error. In 173 test designs the innermost atoms alone moved the mean by at most about 0.25 eV.", "bulk_HSE06_and_r2SCAN_edges_seconds_on_16_CPUs": 31, "crystals": ["YF₃ is indexed in Pnma, with a = 6.364 Å, b = 6.838 Å, c = 4.347 Å, as DFT relaxed it. It started from the Crystallography Open Database's entry 4124705, which PET-MAD relaxed first."], "structure_relaxed_by_PET_MAD": {"cell_angstrom": [[6.364, 6.838, 0.0], [-6.364, 6.838, 0.0], [0.0, 0.0, 26.486]], "elements": ["F", "F", "F", "F", "F", "F", "Y", "Y", "Y", "Y", "F", "F", "F", "F", "F", "F", "F", "F", "F", "F", "F", "F", "Y", "Y", "Y", "Y", "F", "F", "F", "F", "F", "F", "F", "F", "F", "F", "F", "F", "Y", "Y", "Y", "Y", "F", "F", "F", "F", "F", "F", "F", "F", "F", "F", "F", "F", "Y", "Y", "Y", "Y", "F", "F", "F", "F", "F", "F", "Cu", "Cu", "Cu", "Cu", "Cu", "Cu", "Cu", "Cu", "Cu", "Cu", "Cu", "Cu", "Cu", "Cu", "Cu", "Cu", "Cu", "Cu", "Cu", "Cu", "Cu", "Cu", "Cu", "Cu", "Cu", "Cu", "Cu", "Cu", "Cu", "Cu", "Cu", "Cu", "Cu", "Cu", "Cu", "Cu", "Cu", "Cu", "Cu", "Cu", "Cu", "Cu", "Cu", "Cu", "Cu", "Cu", "Cu", "Cu", "Cu", "Cu", "Cu", "Cu"], "positions_angstrom": [[2.521, 3.184, 5.501], [2.521, 10.023, 5.501], [-3.842, 7.071, 5.5], [2.522, 7.071, 5.5], [0.271, 5.128, 6.167], [0.271, 11.967, 6.167], [-2.383, 8.547, 6.3], [3.981, 8.547, 6.3], [2.376, 5.128, 6.665], [-3.988, 5.128, 6.665], [-0.283, 8.548, 6.825], [-0.283, 1.709, 6.825], [-2.026, 10.697, 6.897], [-2.026, 3.858, 6.897], [4.338, 6.398, 6.897], [-2.026, 6.398, 6.897], [1.156, 3.779, 8.04], [1.156, 10.618, 8.04], [1.156, 6.478, 8.039], [-5.208, 6.478, 8.039], [-3.347, 8.548, 8.199], [3.018, 8.548, 8.199], [-0.738, 11.967, 8.245], [-0.738, 5.129, 8.245], [0.832, 1.71, 8.853], [0.832, 8.548, 8.853], [3.321, 5.129, 8.955], [-3.043, 5.129, 8.955], [-1.056, 9.826, 9.094], [-1.056, 2.987, 9.094], [-1.056, 7.271, 9.094], [5.308, 7.271, 9.094], [2.166, 2.983, 10.266], [2.152, 9.82, 10.28], [-4.216, 7.276, 10.273], [2.173, 7.272, 10.266], [0.222, 5.132, 10.425], [0.211, 11.962, 10.439], [-2.329, 8.548, 10.553], [4.038, 8.548, 10.537], [2.446, 5.116, 11.005], [-3.956, 5.139, 10.995], [-0.114, 8.532, 11.166], [-0.13, 1.727, 11.168], [-2.049, 10.665, 11.378], [-2.093, 3.864, 11.395], [4.302, 6.396, 11.379], [-2.08, 6.425, 11.38], [1.246, 3.866, 12.522], [1.292, 10.733, 12.554], [1.31, 6.373, 12.51], [-5.133, 6.386, 12.554], [-3.358, 8.544, 12.551], [3.091, 8.549, 12.538], [-0.738, 11.952, 12.717], [-0.701, 5.15, 12.654], [0.917, 1.716, 13.113], [1.01, 8.545, 13.075], [3.641, 5.022, 13.636], [-2.579, 5.269, 13.757], [-0.72, 9.868, 13.675], [-0.784, 3.159, 13.716], [-0.649, 7.149, 13.706], [5.524, 7.208, 13.646], [-2.424, 19.802, 15.644], [-2.904, 22.46, 15.772], [1.115, 15.083, 15.949], [0.621, 17.676, 15.772], [0.114, 20.324, 15.711], [-0.41, 23.023, 15.772], [-0.867, 25.602, 15.915], [3.048, 18.3, 15.588], [2.512, 20.959, 15.757], [2.037, 23.451, 15.808], [-4.86, 19.299, 15.788], [5.026, 21.34, 15.708], [-1.876, 17.119, 15.694], [-3.305, 18.217, 17.424], [-3.769, 20.804, 17.469], [0.081, 13.514, 17.505], [-0.427, 16.156, 17.465], [-0.904, 18.776, 17.402], [-1.387, 21.369, 17.402], [-1.899, 24.024, 17.458], [2.076, 16.733, 17.468], [1.564, 19.29, 17.403], [1.039, 21.906, 17.467], [0.603, 24.529, 17.491], [3.97, 19.833, 17.45], [3.553, 22.43, 17.44], [-2.356, 19.815, 19.205], [-2.846, 22.445, 19.205], [1.071, 15.081, 19.205], [0.581, 17.711, 19.205], [0.092, 20.341, 19.205], [-0.398, 22.971, 19.205], [-0.888, 25.602, 19.205], [3.029, 18.237, 19.205], [2.539, 20.867, 19.205], [2.05, 23.497, 19.205], [-4.804, 19.289, 19.205], [4.987, 21.393, 19.205], [-1.867, 17.185, 19.205], [-3.336, 18.237, 20.986], [-3.825, 20.867, 20.986], [0.092, 13.503, 20.986], [-0.398, 16.133, 20.986], [-0.888, 18.763, 20.986], [-1.377, 21.393, 20.986], [-1.867, 24.023, 20.986], [2.05, 16.659, 20.986], [1.56, 19.289, 20.986], [1.071, 21.919, 20.986], [0.581, 24.549, 20.986], [4.008, 19.815, 20.986], [3.518, 22.445, 20.986]]}, "structure_relaxed_by_DFT": {"cell_angstrom": [[6.364, 6.838, 0.0], [-6.364, 6.838, 0.0], [0.0, 0.0, 26.486]], "elements": ["F", "F", "F", "F", "F", "F", "Y", "Y", "Y", "Y", "F", "F", "F", "F", "F", "F", "F", "F", "F", "F", "F", "F", "Y", "Y", "Y", "Y", "F", "F", "F", "F", "F", "F", "F", "F", "F", "F", "F", "F", "Y", "Y", "Y", "Y", "F", "F", "F", "F", "F", "F", "F", "F", "F", "F", "F", "F", "Y", "Y", "Y", "Y", "F", "F", "F", "F", "F", "F", "Cu", "Cu", "Cu", "Cu", "Cu", "Cu", "Cu", "Cu", "Cu", "Cu", "Cu", "Cu", "Cu", "Cu", "Cu", "Cu", "Cu", "Cu", "Cu", "Cu", "Cu", "Cu", "Cu", "Cu", "Cu", "Cu", "Cu", "Cu", "Cu", "Cu", "Cu", "Cu", "Cu", "Cu", "Cu", "Cu", "Cu", "Cu", "Cu", "Cu", "Cu", "Cu", "Cu", "Cu", "Cu", "Cu", "Cu", "Cu", "Cu", "Cu", "Cu", "Cu"], "positions_angstrom": [[2.521, 3.184, 5.501], [2.521, 10.023, 5.501], [-3.842, 7.071, 5.5], [2.522, 7.071, 5.5], [0.271, 5.128, 6.167], [0.271, 11.967, 6.167], [-2.383, 8.547, 6.3], [3.981, 8.547, 6.3], [2.376, 5.128, 6.665], [-3.988, 5.128, 6.665], [-0.283, 8.548, 6.825], [-0.283, 1.709, 6.825], [-2.026, 10.697, 6.897], [-2.026, 3.858, 6.897], [4.338, 6.398, 6.897], [-2.026, 6.398, 6.897], [1.156, 3.779, 8.04], [1.156, 10.618, 8.04], [1.156, 6.478, 8.039], [-5.208, 6.478, 8.039], [-3.347, 8.548, 8.199], [3.018, 8.548, 8.199], [-0.738, 11.967, 8.245], [-0.738, 5.129, 8.245], [0.832, 1.71, 8.853], [0.832, 8.548, 8.853], [3.321, 5.129, 8.955], [-3.043, 5.129, 8.955], [-1.056, 9.826, 9.094], [-1.056, 2.987, 9.094], [-1.056, 7.271, 9.094], [5.308, 7.271, 9.094], [2.166, 2.99, 10.251], [2.153, 9.83, 10.264], [-4.214, 7.271, 10.26], [2.17, 7.266, 10.25], [0.243, 5.128, 10.389], [0.249, 11.964, 10.401], [-2.335, 8.551, 10.534], [4.03, 8.547, 10.522], [2.482, 5.116, 11.069], [-3.917, 5.145, 11.066], [-0.108, 8.533, 11.104], [-0.124, 1.727, 11.109], [-2.007, 10.662, 11.281], [-2.062, 3.85, 11.314], [4.34, 6.408, 11.29], [-2.038, 6.436, 11.288], [1.207, 3.859, 12.487], [1.256, 10.727, 12.524], [1.263, 6.383, 12.473], [-5.167, 6.389, 12.522], [-3.38, 8.547, 12.506], [3.051, 8.548, 12.495], [-0.755, 11.953, 12.672], [-0.715, 5.146, 12.601], [0.888, 1.716, 13.078], [0.967, 8.544, 13.041], [3.504, 5.048, 13.319], [-2.729, 5.265, 13.447], [-0.801, 9.843, 13.536], [-0.855, 3.145, 13.61], [-0.729, 7.149, 13.614], [5.468, 7.231, 13.531], [-2.458, 19.77, 15.507], [-2.93, 22.458, 15.664], [1.089, 15.067, 15.864], [0.596, 17.678, 15.686], [0.091, 20.286, 15.62], [-0.438, 23.037, 15.68], [-0.894, 25.59, 15.812], [3.02, 18.3, 15.508], [2.488, 20.932, 15.664], [2.009, 23.457, 15.711], [-4.892, 19.288, 15.693], [4.996, 21.314, 15.614], [-1.896, 17.112, 15.586], [-3.33, 18.209, 17.304], [-3.789, 20.784, 17.346], [0.055, 13.504, 17.397], [-0.45, 16.144, 17.351], [-0.939, 18.769, 17.278], [-1.416, 21.369, 17.281], [-1.926, 24.017, 17.342], [2.046, 16.714, 17.354], [1.537, 19.281, 17.302], [1.01, 21.898, 17.334], [0.579, 24.531, 17.382], [3.948, 19.82, 17.336], [3.525, 22.424, 17.326], [-2.38, 19.806, 19.065], [-2.87, 22.436, 19.065], [1.047, 15.072, 19.065], [0.557, 17.702, 19.065], [0.068, 20.332, 19.065], [-0.422, 22.962, 19.065], [-0.912, 25.592, 19.065], [3.005, 18.228, 19.065], [2.516, 20.858, 19.065], [2.026, 23.488, 19.065], [-4.828, 19.28, 19.065], [4.963, 21.384, 19.065], [-1.891, 17.176, 19.065], [-3.359, 18.228, 20.845], [-3.849, 20.858, 20.845], [0.068, 13.494, 20.845], [-0.422, 16.124, 20.845], [-0.912, 18.754, 20.845], [-1.401, 21.384, 20.845], [-1.891, 24.014, 20.845], [2.026, 16.65, 20.845], [1.536, 19.28, 20.845], [1.047, 21.91, 20.845], [0.557, 24.54, 20.845], [3.984, 19.806, 20.845], [3.495, 22.436, 20.845]]}, "run_times": ["search of a film's placings with PET-MAD (116 atoms): 93 s on 16 vCPUs (AMD EPYC).", "r²SCAN+rVV10 relaxation of a slab, 5 runs (52 to 116 atoms): 50 to 499 s each on 16 vCPUs (AMD EPYC).", "r²SCAN+rVV10 levels of a slab (116 atoms): 118 s on 16 vCPUs (AMD EPYC)."]}